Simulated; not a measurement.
{"formula": "K3Sc3PaS8", "space_group": "R-3m", "property": "orbital make-up of the electronic states", "method": {"name": "r²SCAN+rVV10, with Löwdin's projections of the states", "program": "our DFT code", "known_error": "In our tests on 61 crystals, our DFT code and VASP agreed within 0.05 eV on a centre and 1 point on a share nine times in ten, but another choice of orbitals often changes a share by 10 to 60% of itself, and typically moves a centre by 0.1 eV, or by 0.3 for an early metal's d and 0.7 for a metal's p."}, "notes": ["Our DFT code projects the states on free atoms' orbitals, made orthogonal by Löwdin's method, and our own script averages over energy, so counts and shares are approximate.", "A shell's centre is the mean energy of the middle 80% of its filled states, over all its element's atoms, and its marks are the means around their 10% and 90% points. Its count includes its share of the bonds, so a formally empty shell has one too.", "Energies are from the valence-band top, and states are counted down to −12 eV, or −17 for K 3p, Sc 3d, Pa 6d and S 3p. A shell may have gaps between its marks, so its centre is a mean and needn't be a level. Weight in a distant band can pull a mark far out, and the centre too.", "In reality the 5f states of Pa are much changed by spin–orbit coupling and by correlation, which are left out, so their figures are only a rough guide.", "The shares of the highest filled and the lowest empty state are means over any states that are degenerate with them. Those within 0.3 eV can differ, since a flatter band nearby can outweigh that state.", "The rest of the states lies in shells that aren't named, such as most elements' outer s, or in no orbital, as between the atoms. Most metals' empty p shells aren't projected on, so their neighbours' counts and shares take in part of that weight.", "The d shells of Sc and Pa are wide enough to take in part of the neighbours' states, so their weight in the filled states can be too high.", "The remaining notes are on the crystal's structure and ground state.", "Few compounds of Pa have been made, so a missing competing phase is likelier than usual.", "A partly filled 5f shell has several states in r²SCAN, and a calculation can end in one that is up to 0.1 eV per atom above the lowest, with another gap and another ranking of the magnetic orders.", "r²SCAN puts the filled 5f levels of protactinium too high and the empty ones too low, so the real gap may be much wider than r²SCAN's.", "With spin–orbit coupling a gap in r²SCAN+rVV10 is usually too narrow, so it needn't be nearer the real one than the gap without.", "r²SCAN+rVV10 can choose the wrong magnetic order, or give one to a crystal that really has none."], "caution": "The crystal's structure or ground state is in some doubt; see the notes after the results.", "structure": {"cell": {"a": 7.677, "c": 21.94}, "sites": [["K", "9d", 0.5, 0, 0.5], ["Sc", "9e", 0.5, 0, 0], ["Pa", "3a", 0, 0, 0], ["S", "6c", 0, 0, 0.2694], ["S", "18h", 0.1603, 0.8397, 0.601]], "relaxed_in": "r²SCAN+rVV10", "starting_structure": "a calculated one from the Alexandria database"}, "values": {"filled_shells": {"K 3p": {"electrons_per_atom": 6.0, "centre_eV": -15.03, "lower_mark_eV": -15.2, "upper_mark_eV": -14.7}, "Sc 3d": {"electrons_per_atom": 1.6, "centre_eV": null, "lower_mark_eV": null, "upper_mark_eV": -3.1}, "Pa 6d": {"electrons_per_atom": 2.5, "centre_eV": null, "lower_mark_eV": null, "upper_mark_eV": -3.5}, "Pa 5f": {"electrons_per_atom": 1.8, "centre_eV": -1.46, "lower_mark_eV": -3.9, "upper_mark_eV": 0.0}, "S 3p": {"electrons_per_atom": 4.8, "centre_eV": -3.75, "lower_mark_eV": -5.0, "upper_mark_eV": -2.6}}, "shares_within_0.3_eV_of_the_valence_band_top_percent": {"Pa 5f": 90, "Sc 3d": 6, "S 3p": 2, "the rest": 2}, "shares_within_0.3_eV_of_the_conduction_band_bottom_percent": {"Sc 3d": 60, "Pa 6d": 14, "S 3p": 9, "Pa 5f": 6, "the rest": 11}, "shares_of_the_highest_filled_state_percent": {"Pa 5f": 99, "the rest": 1}, "shares_of_the_lowest_empty_state_percent": {"Sc 3d": 54, "Pa 6d": 24, "S 3p": 9, "the rest": 13}, "other_spins_edge_below_the_valence_band_top_eV": 2.15, "other_spins_edge_above_the_conduction_band_bottom_eV": 0.08, "top_and_bottom_have_opposite_spins": false}, "ground_state": {"method": "r²SCAN+rVV10", "program": "our DFT code", "energy_above_hull_meV_per_atom": 21, "magnetic_order": "ferromagnetic", "kind_of_order_is_decided_in_this_method": false}, "notes_on_the_results": {"notes": ["Part of Sc 3d lies far down, among the s bands, which pull its lower mark down to −10.3 eV, and can pull its centre too, which comes out at −4.25 eV, so neither is given as a value.", "Part of Pa 6d lies far down, among the s bands, which pull its lower mark down to −13.6 eV, and can pull its centre too, which comes out at −6.10 eV, so neither is given as a value.", "The highest energy at which K 3p holds most of the states is −14.89 eV, and the next band begins 0.50 eV above that.", "The remaining notes are on the crystal's structure and ground state.", "The ground state's moments on protactinium are the spins alone, without the orbital moments that spin–orbit coupling brings. The real moments on protactinium, and their order, may be quite different, or they may vanish.", "The magnetic order is undecided, since the lowest states are too close to rank with confidence. The spins lie 7.7 Å or more apart and hardly couple, so they would be paramagnetic at all but the lowest temperatures.", "The gap depends on the order: in r²SCAN+rVV10 and on the same k-points, another state, with opposed spins and no net moment, has a gap that is 0.07 eV wider."]}, "run_times": {"this_property": ["Our DFT code, r²SCAN+rVV10 single point with density of states (15 atoms, 5×5×5 k-mesh, 9×9×9 k-mesh for the density of states, spin-polarised): 81 s on 16 vCPUs (Intel Xeon)."]}}